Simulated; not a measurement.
{"film": "amorphous In–Ga–Zn oxide (In:Ga:Zn = 10:1:1)", "defect": "one added H", "method": "Plane-wave PAW DFT in VASP 6.6.1, with the potentials In_d, Ga_d_GW, Zn, O and H, at 450 eV, in a periodic amorphous cell of about 72 metal atoms, made self-consistent at the one k-point (¼, ¼, ¼). Each run begins with a rough one in PBEsol, which in a charged cell gives a BRMIX warning, as it starts from neutral atoms. Every run is a single point at a structure that r²SCAN relaxed in our DFT code, in a cell that a learned potential had quenched. A defect's structure is a minimum from a search about one site. It needn't be the lowest there, nor its charge the stable one. The cell has one defect for about 100 O, and a uniform background cancels any charge. Its O are matched to the perfect film's by the least movement, which also names any vacant site, and a distance from the defect is from the nearest of that site and its H. The O K edge is the absorption of X-rays by one O's 1s electron, in the dipole approximation, as the mean of three polarisations. The cell is made self-consistent, without spin, with a whole 1s electron or half of one taken from that O and from the cell, in the meta-GGA r²SCAN or LAK. With that density held, the empty levels are found at four special k-points. A line's energy is its level, plus the cost in total energy of the whole hole in the same functional, plus one constant for each method, which puts crystalline ZnO's highest peak at 537.6 eV, the median of seven published spectra, which span 1.1 eV. Lines are Gaussians, 1 eV wide at half height, and there are no vibrations or excitations of a second electron. Everything is for 528 to 548 eV. The edge is where the cross-section first reaches 0.25 Mb, the mean energy is weighted by it, and a peak is a maximum that stands out by 3% of the highest. An initial-state shift is the depth of r²SCAN's 1s level with no hole, less the mean in the perfect cell. For that, the levels of the half of the atoms that lie furthest from the defect are aligned with the perfect cell's. The O is the hydroxyl's, or at a vacancy the one within 4 Å whose level the vacancy changes most, up or down. It's compared with the O at the same site of the perfect film. A film's spectrum would be the mean over all its O. The initial-state shifts aren't corrected for the charged defect's periodic images or background. In, Ga and Zn count as bonded to O within 2.65, 2.35 and 2.5 Å, and to H within 2.45, 2.2 and 2.25, and H to O within 1.3.", "film's_making": "The film is modelled by 7 cubic, periodic and stoichiometric cells of 177 atoms, with no surface and no hydrogen of their own. A learned potential cooled each from a melt, at 30 K/ps from 1,900 to 700 K, at no pressure. Most compositions were cooled more slowly, but those like this one then tend to crystallise. 1 more of this film's cells was dropped for beginning to crystallise. r²SCAN relaxed the cells to zero pressure, though a cube keeps a shear stress of about 1 GPa, and aged them: it put a vacancy (neutral, and +2) or a proton at each O, or a hydride beside each metal atom, relaxed, undid that and relaxed again, and kept any form that was over 0.04 eV lower with no O–O or metal–metal bond. A wider search can still find lower ones. A sputtered or ALD film isn't made so, and its structure may differ.", "known_errors": "At three sites in r²SCAN with a whole hole, a 3×3×3 mesh in place of the four k-points changed the cross-section by 1% on average, and moved the edge and peaks by at most 0.1 eV, though a faint peak can come or go. No larger cell was tried, and no second code has repeated a spectrum.", "lab_check": "Six measured peaks of crystalline β-Ga₂O₃, In₂O₃ and Mg(OH)₂ were compared with our nearest ones. On the scale that we had fixed beforehand, from the highest peaks of ZnO and MgO, r²SCAN's with a whole hole were 1.0 eV off on average, or 30% of the peaks' spacing, which misses our bar of 15%. That matched different peaks of MgO, so after seeing the spectra we set the scale here on ZnO alone. On it the miss is 0.5 eV (15%) with a whole hole in either functional, which is no fresh test. Half a hole does as well on the oxides, but gives no separate first peak in the hydroxide. The heights weren't checked, and we found no measured spectrum of a film like these or of a defect.", "series": "O K edges: added H atoms in amorphous In–Ga–Zn oxide (In:Ga:Zn = 10:1:1)", "cell": {"name": "cell 5, site 176", "atoms_with_no_defect": "In60 Ga6 Zn6 O105", "side_Å": 13.35, "film's_density_g/cm³": 6.57}, "charge": "+1", "hydrogen_is": "a hydroxyl", "atoms_within_4_Å_of_the_defect_or_described_below,_by_their_numbers_in_this_cell,_xyz_in_Å": "H 177: 0.00 0.00 0.00; O 90: 0.16 0.08 -0.96; O 176: -0.05 -0.75 1.83; In 8: 0.01 -1.82 -1.92; Ga 63: 1.29 -1.94 1.30; In 46: 0.46 2.22 -1.41; O 143: -0.21 2.92 0.52; O 132: 2.50 -0.53 1.52; O 133: 0.79 -2.91 -0.14; In 55: 1.19 0.62 3.04; O 94: -2.68 0.84 1.81; In 56: -1.99 -1.00 2.54; O 106: -2.92 1.37 -1.12; O 89: 2.55 2.31 -0.80; Zn 69: -2.29 0.53 -2.80; In 40: -1.63 2.57 2.03; In 24: -3.76 0.08 0.20; O 87: -0.92 1.82 -3.18; O 112: 2.21 2.20 2.16; O 86: -1.52 -1.27 -3.28; In 20: 3.52 1.28 0.83; O 155: 1.84 -2.41 -2.58", "about_this_form": ["The film doesn't go back once this defect is undone, so its changes include a lasting rearrangement."], "O": "atom 90", "is": "a hydroxyl's O", "neighbours_(and_how_many_O_each_metal_has)": "In at 2.14 Å (5 O), In at 2.20 Å (6 O); H at 0.977 Å", "from_the_defect_Å": 0.98, "in_the_perfect_film": "Ga at 1.89 Å (4 O), In at 2.13 Å (5 O), In at 2.19 Å (6 O)", "moved_from_there_Å": 0.41, "initial-state_shift_in_r²SCAN_eV": 0.71, "of_which_the_change_from_the_perfect_film_eV": 0.66, "absorption_in_the_perfect_film": {"cross-section_in_Mb_at_every_0.5_eV_from_528_eV": {"r²SCAN, whole hole": "0.00 0.00 0.00 0.00 0.01 0.03 0.09 0.23 0.45 0.71 0.88 0.90 0.89 0.81 0.73 0.68 0.63 0.71 0.83 0.94 0.89 0.73 0.62 0.56 0.51 0.45 0.41 0.36 0.32 0.27 0.25 0.28 0.30 0.34 0.37 0.38 0.38 0.36 0.35 0.32 0.29", "r²SCAN, half a hole": "0.00 0.00 0.00 0.00 0.02 0.06 0.13 0.27 0.46 0.65 0.78 0.86 0.91 0.91 0.86 0.71 0.69 0.79 0.89 1.05 1.17 1.06 0.88 0.80 0.74 0.65 0.55 0.47 0.37 0.31 0.32 0.34 0.37 0.40 0.43 0.44 0.43 0.41 0.38 0.34 0.32", "LAK, whole hole": "0.00 0.00 0.00 0.00 0.01 0.03 0.11 0.25 0.48 0.72 0.88 0.92 0.88 0.76 0.70 0.68 0.63 0.70 0.80 0.90 0.83 0.67 0.58 0.53 0.48 0.44 0.41 0.37 0.33 0.28 0.25 0.29 0.31 0.34 0.38 0.38 0.36 0.34 0.34 0.31 0.28"}, "peaks_in_eV_(and_Mb)": {"r²SCAN, whole hole": "533.3 (0.90), 537.6 (0.95), 545.5 (0.38)", "r²SCAN, half a hole": "534.1 (0.92), 538.0 (1.17), 545.5 (0.44)", "LAK, whole hole": "533.5 (0.92), 537.6 (0.90), 545.2 (0.38)"}, "edge_eV": {"r²SCAN, whole hole": 531.55, "r²SCAN, half a hole": 531.44, "LAK, whole hole": 531.49}, "mean_energy_eV": {"r²SCAN, whole hole": 538.21, "r²SCAN, half a hole": 538.44, "LAK, whole hole": 538.16}}, "absorption_with_the_defect": {"cross-section_in_Mb_at_every_0.5_eV_from_528_eV": {"r²SCAN, whole hole": "0.00 0.00 0.00 0.00 0.00 0.00 0.00 0.01 0.05 0.14 0.30 0.48 0.63 0.69 0.71 0.83 1.12 1.37 1.14 0.83 0.80 1.00 1.09 0.88 0.69 0.57 0.48 0.43 0.40 0.39 0.36 0.33 0.29 0.29 0.32 0.34 0.34 0.31 0.30 0.34 0.38", "r²SCAN, half a hole": "0.00 0.00 0.00 0.00 0.00 0.00 0.01 0.02 0.07 0.16 0.28 0.43 0.55 0.62 0.64 0.63 0.69 0.81 0.87 0.85 0.85 1.06 1.32 1.37 1.20 1.00 0.82 0.69 0.61 0.53 0.47 0.40 0.37 0.38 0.40 0.42 0.39 0.36 0.38 0.40 0.41", "LAK, whole hole": "0.00 0.00 0.00 0.00 0.00 0.00 0.00 0.01 0.05 0.13 0.28 0.46 0.64 0.72 0.78 0.93 1.17 1.35 1.14 0.80 0.75 0.90 1.02 0.85 0.66 0.55 0.47 0.42 0.40 0.40 0.37 0.34 0.30 0.28 0.32 0.34 0.34 0.31 0.29 0.32 0.36"}, "peaks_in_eV_(and_Mb)": {"r²SCAN, whole hole": "536.5 (1.37), 538.9 (1.10), 545.7 (0.34)", "r²SCAN, half a hole": "537.1 (0.87), 539.3 (1.38), 545.4 (0.42)", "LAK, whole hole": "536.5 (1.35), 538.9 (1.02), 545.7 (0.35)"}, "edge_eV": {"r²SCAN, whole hole": 532.87, "r²SCAN, half a hole": 532.88, "LAK, whole hole": 532.92}, "mean_energy_eV": {"r²SCAN, whole hole": 538.95, "r²SCAN, half a hole": 539.62, "LAK, whole hole": 538.91}}, "change_from_the_perfect_film_eV": {"edge": {"r²SCAN, whole hole": 1.32, "r²SCAN, half a hole": 1.43, "LAK, whole hole": 1.43}, "mean energy": {"r²SCAN, whole hole": 0.74, "r²SCAN, half a hole": 1.18, "LAK, whole hole": 0.74}}, "run_times": ["r²SCAN ground state, with core levels and field gradients, in VASP, 2 runs (177 to 178 atoms): 817 to 831 s each on 16 vCPUs (AMD EPYC).", "r²SCAN single point with a core hole, and its absorption at that density, in VASP, 2 runs (177 to 178 atoms): 2,615 to 2,678 s each on 16 vCPUs (AMD EPYC).", "r²SCAN single point with half a core hole, and its absorption at that density, in VASP, 2 runs (177 to 178 atoms): 2,325 to 2,560 s each on 16 vCPUs (AMD EPYC).", "LAK single point with a core hole, and its absorption at that density, in VASP, 2 runs (177 to 178 atoms): 2,136 to 3,202 s each on 16 vCPUs (AMD EPYC, Intel Xeon).", "LAK ground state, with core levels and field gradients, in VASP, 2 runs (177 to 178 atoms): 780 to 804 s each on 16 vCPUs (Intel Xeon)."]}